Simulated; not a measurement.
{"material": "Sr₀.₅Pb₀.₅TiO₃/KNbO₃ on KNbO₃(001)", "family": "junctions of perovskite oxides", "design": {"substrate": "KNbO3", "face": "001", "first": "Sr0.5Pb0.5TiO3", "second": "KNbO3"}, "junction": "Sr₀.₅Pb₀.₅TiO₃/KNbO₃ on KNbO₃(001)", "structure": "perovskite", "substrate": "KNbO₃", "face": "(001)", "method": {"program": "dft", "version": "0.2.0 for most permittivities and relaxations of superlattices", "settings": "PAW at 520 eV. Each layer is relaxed in r²SCAN as a strained bulk crystal. Its band edges are those of a dielectric-dependent hybrid, which is PBE0 with its share of exact exchange set once to the inverse of the layer's electronic permittivity in r²SCAN. r²SCAN adds the shifts from a finer k-mesh and from spin–orbit coupling. The potentials at the atoms of an r²SCAN superlattice line up the two layers, whose middles are held while the interfaces relax, and the barriers are the mean of its two interfaces'."}, "check_against_measurements": {"summary": "The barrier for holes was compared with five measured junctions (Schafranek et al., 2011; Treske et al., 2015; Baniecki et al., 2017; Kim et al., 2019; Hoffmann et al., 2026), which are too few for a verdict. Two of the five are photoemission values that their authors think 0.3 and 0.4 eV too small, and two more junctions were left out since laboratories disagree. Its mean error was 0.58 eV in a value, more than the measured values' mean size of 0.34 eV, and 0.43 eV in a change between two junctions, which beats predicting no change (0.73 eV) only through one of the five. Two barriers calculated as 1.1 eV were measured as 0.16 and 0.30 eV, and one calculated as −0.54 eV as 0.15 eV. HSE06, which hadn't been chosen beforehand, did better on the same five, with 0.37 eV in a value and 0.16 eV in a change. The barrier for electrons did worse than predicting no change, with a mean error of 1.2 eV on six junctions, whose values were derived from valence offsets and gaps, or from tunnelling fits that their authors call underestimates (Kim et al., 2017 and 2019; Cho et al., 2021). Alloys and the gaps are unchecked.", "properties": {"barrier for holes": {"bar": "missed, with too few cases, an error in a change of 0.43 eV, against a bar of 0.35 and 0.73 for predicting no change, and an error in a value of 0.58 eV, against a bar of 0.17", "least_change_taken_as_resolved": "0.75 eV"}}, "failed": {"barrier for electrons": "an error in a change of 0.83 eV, against a bar of 0.13 and 0.27 for predicting no change"}}, "warnings": "An alloy is one small ordered cell, the interfaces are undoped, and the atoms don't vibrate. Whether a layer could be grown, or would relax its strain, separate or take another structure, is untested. Each bulk layer keeps a centre of inversion, so a ferroelectric is calculated unpolarised. The superlattice's free planes can polarise. In five junctions with a titanate, barring their moves in the plane changed the r²SCAN line-up by up to 0.05 eV. Relaxed in the DFT code's r²SCAN, eleven alloys' lattice constants lay from 0.1% below to 0.8% above the interpolated ones, so an alloy's strains can be out by that much. Two B cations in equal amounts are in rock-salt order, whose gap may be far from a random alloy's. The layers share an AO plane at one interface and a BO₂ plane at the other, and the barriers are the mean of the two. Those planes leave no charge even where the cations' valences differ, so any electron gas is left out.", "definitions": "The barrier for electrons is the second layer's conduction edge less the first's, and that for holes is the first's valence edge less the second's. Of the four methods, the last is the result, and the only one that the check against measurements speaks of. The substrate only sets the lattice in the plane. Strain is positive under tension, against a lattice that in an alloy is interpolated linearly between calculated ones.", "barriers_from_the_first_layer_into_the_second_eV": {"r²SCAN": {"electrons": -0.444, "holes": 0.526}, "HSE06": {"electrons": -0.673, "holes": 0.811}, "dielectric-dependent hybrid": {"electrons": -0.533, "holes": 0.817}, "that hybrid with spin–orbit coupling": {"electrons": -0.553, "holes": 0.82}}, "calculated_alignment": "staggered (type II)", "layers": [{"material": "Sr₀.₅Pb₀.₅TiO₃", "is_an_ordered_model_of_an_alloy": true, "strains_along_the_cell_vectors_in_the_plane_percent": [1.95, 1.95], "principal_strains_in_the_plane_percent": [1.95, 1.95], "strain_along_the_growth_percent": -1.36, "mean_bonds_A": {"Ti–O": 1.98}, "mean_B_O_B_angles_degrees": {"in the plane": 173.7, "across the plane": 171.3}, "electronic_permittivity_r2scan": 6.56, "share_of_exact_exchange": 0.152, "orbitals_of_the_edges_r2scan": {"valence": {"O 2p": 0.75, "Pb 6s": 0.247}, "conduction": {"O 2p": 0.007, "Ti 3d": 0.993}}, "gap_eV": {"r²SCAN": 1.865, "HSE06": 2.691, "dielectric-dependent hybrid": 2.65, "that hybrid with spin–orbit coupling": 2.622}, "structure_before_relaxing_A": {"symbols": ["O", "O", "O", "O", "O", "O", "O", "O", "O", "O", "O", "O", "Ti", "Ti", "Ti", "Ti", "Sr", "Pb", "Sr", "Pb"], "cell": [[5.652, 0.0, 0.0], [0.0, 5.652, 0.0], [0.0, 0.0, 7.749768]], "positions": [[1.2717, 1.5543, -0.193754], [4.0977, 1.2717, 0.193754], [1.5543, 4.3803, -0.193754], [4.3803, 4.0977, 0.193754], [0.282586, 0.0, 1.937442], [2.543414, 2.826, 1.937442], [1.2717, 1.5543, 4.068638], [4.0977, 1.2717, 3.68113], [1.5543, 4.3803, 4.068638], [4.3803, 4.0977, 3.68113], [-0.282586, 0.0, 5.812326], [3.108586, 2.826, 5.812326], [0.0, 0.0, 0.0], [2.826, 2.826, 0.0], [0.0, 0.0, 3.874884], [2.826, 2.826, 3.874884], [2.826, 0.0, 1.937442], [0.0, 2.826, 1.937442], [2.826, 0.0, 5.812326], [0.0, 2.826, 5.812326]]}, "structure_after_relaxing_A": {"symbols": ["O", "O", "O", "O", "O", "O", "O", "O", "O", "O", "O", "O", "Ti", "Ti", "Ti", "Ti", "Sr", "Pb", "Sr", "Pb"], "cell": [[5.652, 0.0, 0.0], [0.0, 5.652, 0.0], [0.0, 0.0, 7.733123]], "positions": [[1.427085, 1.398858, 7.619366], [4.221596, 1.395533, 0.10136], [1.430404, 4.256467, 7.631763], [4.224915, 4.253142, 0.113758], [0.15455, 0.008105, 1.933281], [2.687504, 2.816943, 1.933281], [1.427085, 1.398858, 3.980319], [4.221596, 1.395533, 3.765201], [1.430404, 4.256467, 3.967922], [4.224915, 4.253142, 3.752804], [5.49745, -0.008105, 5.799842], [2.964496, 2.835057, 5.799842], [0.0, -0.0, -0.0], [2.826, 2.826, -0.0], [0.0, -0.0, 3.866562], [2.826, 2.826, 3.866562], [2.811349, 0.001114, 1.933281], [-0.040926, 2.827949, 1.933281], [2.840651, -0.001114, 5.799842], [0.040926, 2.824051, 5.799842]]}}, {"material": "KNbO₃", "is_an_ordered_model_of_an_alloy": false, "strains_along_the_cell_vectors_in_the_plane_percent": [0.0, 0.0], "principal_strains_in_the_plane_percent": [0.0, 0.0], "strain_along_the_growth_percent": 0.0, "mean_bonds_A": {"Nb–O": 1.998}, "mean_B_O_B_angles_degrees": {"in the plane": 180.0, "across the plane": 180.0}, "electronic_permittivity_r2scan": 5.73, "share_of_exact_exchange": 0.174, "orbitals_of_the_edges_r2scan": {"valence": {"O 2p": 1.0}, "conduction": {"Nb 4d": 1.0}}, "gap_eV": {"r²SCAN": 1.947, "HSE06": 2.828, "dielectric-dependent hybrid": 2.934, "that hybrid with spin–orbit coupling": 2.889}, "structure_before_relaxing_A": {"symbols": ["O", "O", "O", "O", "O", "O", "O", "O", "O", "O", "O", "O", "Nb", "Nb", "Nb", "Nb", "K", "K", "K", "K"], "cell": [[5.652, 0.0, 0.0], [0.0, 5.652, 0.0], [0.0, 0.0, 7.992]], "positions": [[1.2717, 1.5543, -0.199828], [4.0977, 1.2717, 0.199828], [1.5543, 4.3803, -0.199828], [4.3803, 4.0977, 0.199828], [0.28256, 0.0, 1.998], [2.54344, 2.826, 1.998], [1.2717, 1.5543, 4.195828], [4.0977, 1.2717, 3.796172], [1.5543, 4.3803, 4.195828], [4.3803, 4.0977, 3.796172], [-0.28256, 0.0, 5.994], [3.10856, 2.826, 5.994], [0.0, 0.0, 0.0], [2.826, 2.826, 0.0], [0.0, 0.0, 3.996], [2.826, 2.826, 3.996], [2.826, 0.0, 1.998], [0.0, 2.826, 1.998], [2.826, 0.0, 5.994], [0.0, 2.826, 5.994]]}, "structure_after_relaxing_A": {"symbols": ["O", "O", "O", "O", "O", "O", "O", "O", "O", "O", "O", "O", "Nb", "Nb", "Nb", "Nb", "K", "K", "K", "K"], "cell": [[5.652, 0.0, 0.0], [0.0, 5.652, 0.0], [0.0, 0.0, 7.992261]], "positions": [[1.413109, 1.412932, 7.992041], [4.239109, 1.413068, 0.00022], [1.412891, 4.238932, 7.992041], [4.238891, 4.239068, 0.00022], [-0.000508, -0.000347, 1.998065], [2.826508, 2.825653, 1.998065], [1.413109, 1.412932, 3.99635], [4.239109, 1.413068, 3.99591], [1.412891, 4.238932, 3.99635], [4.238891, 4.239068, 3.99591], [5.652508, 0.000347, 5.994196], [2.825492, 2.826347, 5.994196], [0.0, -0.0, 0.0], [2.826, 2.826, 0.0], [0.0, -0.0, 3.99613], [2.826, 2.826, 3.99613], [2.825328, -0.000307, 1.998065], [0.000672, 2.825693, 1.998065], [2.826672, 0.000307, 5.994196], [-0.000672, 2.826307, 5.994196]]}}], "superlattice": {"thicknesses_A": {"KNbO₃": 22.0, "Sr₀.₅Pb₀.₅TiO₃": 25.1}, "atoms_held": [1, 3, 6, 8, 11, 14, 17, 20, 23, 26, 29, 31, 34, 36, 39, 42, 45, 48, 51, 53, 56, 59, 63, 66, 70, 73, 76, 79, 82, 85, 89, 92, 95, 98, 102, 105, 108, 111, 115, 118], "structure_before_relaxing_A": {"symbols": ["O", "O", "O", "O", "O", "O", "O", "O", "O", "O", "O", "O", "O", "O", "O", "O", "O", "O", "O", "O", "O", "O", "O", "O", "O", "O", "O", "O", "O", "O", "O", "O", "O", "Nb", "Nb", "Nb", "Nb", "Nb", "Nb", "Nb", "Nb", "Nb", "Nb", "Nb", "K", "K", "K", "K", "K", "K", "K", "K", "K", "K", "K", "O", "O", "O", "O", "O", "O", "O", "O", "O", "O", "O", "O", "O", "O", "O", "O", "O", "O", "O", "O", "O", "O", "O", "O", "O", "O", "O", "O", "O", "O", "O", "O", "O", "O", "O", "O", "O", "O", "O", "Ti", "Ti", "Ti", "Ti", "Ti", "Ti", "Ti", "Ti", "Ti", "Ti", "Ti", "Ti", "Ti", "Sr", "Sr", "Sr", "Pb", "Pb", "Pb", "Sr", "Sr", "Sr", "Sr", "Pb", "Pb", "Pb"], "cell": [[5.652, 0.0, 0.0], [0.0, 5.652, 0.0], [0.0, 0.0, 47.111368]], "positions": [[1.413109, 1.412932, 47.111148], [1.413109, 1.412932, 7.992041], [1.413109, 1.412932, 15.984302], [4.239109, 1.413068, 7.992481], [4.239109, 1.413068, 15.984742], [1.412891, 4.238932, 47.111148], [1.412891, 4.238932, 7.992041], [1.412891, 4.238932, 15.984302], [4.238891, 4.239068, 7.992481], [4.238891, 4.239068, 15.984742], [5.651492, 5.651653, 1.998065], [5.651492, 5.651653, 9.990326], [5.651492, 5.651653, 17.982587], [2.826508, 2.825653, 1.998065], [2.826508, 2.825653, 9.990326], [2.826508, 2.825653, 17.982587], [1.413109, 1.412932, 3.99635], [1.413109, 1.412932, 11.988611], [1.413109, 1.412932, 19.980872], [4.239109, 1.413068, 3.99591], [4.239109, 1.413068, 11.988171], [4.239109, 1.413068, 19.980432], [1.412891, 4.238932, 3.99635], [1.412891, 4.238932, 11.988611], [1.412891, 4.238932, 19.980872], [4.238891, 4.239068, 3.99591], [4.238891, 4.239068, 11.988171], [4.238891, 4.239068, 19.980432], [0.000508, 0.000347, 5.994196], [0.000508, 0.000347, 13.986457], [2.825492, 2.826347, 5.994196], [2.825492, 2.826347, 13.986457], [2.825492, 2.826347, 21.978718], [-0.0, -0.0, 0.0], [-0.0, -0.0, 7.992261], [-0.0, -0.0, 15.984522], [2.826, 2.826, 7.992261], [2.826, 2.826, 15.984522], [-0.0, -0.0, 3.99613], [-0.0, -0.0, 11.988391], [-0.0, -0.0, 19.980652], [2.826, 2.826, 3.99613], [2.826, 2.826, 11.988391], [2.826, 2.826, 19.980652], [2.825328, 5.651693, 1.998065], [2.825328, 5.651693, 9.990326], [2.825328, 5.651693, 17.982587], [0.000672, 2.825693, 1.998065], [0.000672, 2.825693, 9.990326], [0.000672, 2.825693, 17.982587], [2.826672, 0.000307, 5.994196], [2.826672, 0.000307, 13.986457], [5.651328, 2.826307, 5.994196], [5.651328, 2.826307, 13.986457], [5.651328, 2.826307, 21.978718], [1.427085, 1.398858, 23.798241], [1.427085, 1.398858, 31.531364], [1.427085, 1.398858, 39.264487], [4.221596, 1.395533, 24.013358], [4.221596, 1.395533, 31.746481], [4.221596, 1.395533, 39.479604], [4.221596, 1.395533, 0.10136], [1.430404, 4.256467, 23.810638], [1.430404, 4.256467, 31.543761], [1.430404, 4.256467, 39.276884], [4.224915, 4.253142, 24.025756], [4.224915, 4.253142, 31.758879], [4.224915, 4.253142, 39.492002], [4.224915, 4.253142, 0.113758], [0.15455, 0.008105, 25.845279], [0.15455, 0.008105, 33.578402], [0.15455, 0.008105, 41.311525], [2.687504, 2.816943, 25.845279], [2.687504, 2.816943, 33.578402], [2.687504, 2.816943, 41.311525], [1.427085, 1.398858, 27.892317], [1.427085, 1.398858, 35.62544], [1.427085, 1.398858, 43.358563], [4.221596, 1.395533, 27.677199], [4.221596, 1.395533, 35.410322], [4.221596, 1.395533, 43.143445], [1.430404, 4.256467, 27.87992], [1.430404, 4.256467, 35.613043], [1.430404, 4.256467, 43.346166], [4.224915, 4.253142, 27.664802], [4.224915, 4.253142, 35.397925], [4.224915, 4.253142, 43.131048], [5.49745, 5.643895, 21.978717], [5.49745, 5.643895, 29.71184], [5.49745, 5.643895, 37.444963], [5.49745, 5.643895, 45.178086], [2.964496, 2.835057, 29.71184], [2.964496, 2.835057, 37.444963], [2.964496, 2.835057, 45.178086], [-0.0, -0.0, 23.911998], [-0.0, -0.0, 31.645121], [-0.0, -0.0, 39.378244], [2.826, 2.826, 23.911998], [2.826, 2.826, 31.645121], [2.826, 2.826, 39.378244], [2.826, 2.826, -0.0], [-0.0, -0.0, 27.77856], [-0.0, -0.0, 35.511683], [-0.0, -0.0, 43.244806], [2.826, 2.826, 27.77856], [2.826, 2.826, 35.511683], [2.826, 2.826, 43.244806], [2.811349, 0.001114, 25.845279], [2.811349, 0.001114, 33.578402], [2.811349, 0.001114, 41.311525], [5.611074, 2.827949, 25.845279], [5.611074, 2.827949, 33.578402], [5.611074, 2.827949, 41.311525], [2.840651, 5.650886, 21.978717], [2.840651, 5.650886, 29.71184], [2.840651, 5.650886, 37.444963], [2.840651, 5.650886, 45.178086], [0.040926, 2.824051, 29.71184], [0.040926, 2.824051, 37.444963], [0.040926, 2.824051, 45.178086]]}, "structure_after_relaxing_A": {"symbols": ["O", "O", "O", "O", "O", "O", "O", "O", "O", "O", "O", "O", "O", "O", "O", "O", "O", "O", "O", "O", "O", "O", "O", "O", "O", "O", "O", "O", "O", "O", "O", "O", "O", "Nb", "Nb", "Nb", "Nb", "Nb", "Nb", "Nb", "Nb", "Nb", "Nb", "Nb", "K", "K", "K", "K", "K", "K", "K", "K", "K", "K", "K", "O", "O", "O", "O", "O", "O", "O", "O", "O", "O", "O", "O", "O", "O", "O", "O", "O", "O", "O", "O", "O", "O", "O", "O", "O", "O", "O", "O", "O", "O", "O", "O", "O", "O", "O", "O", "O", "O", "O", "Ti", "Ti", "Ti", "Ti", "Ti", "Ti", "Ti", "Ti", "Ti", "Ti", "Ti", "Ti", "Ti", "Sr", "Sr", "Sr", "Pb", "Pb", "Pb", "Sr", "Sr", "Sr", "Sr", "Pb", "Pb", "Pb"], "cell": [[5.652, 0.0, 0.0], [0.0, 5.652, 0.0], [0.0, 0.0, 47.111368]], "positions": [[1.476449, 1.413245, 47.080085], [1.413109, 1.412932, 7.992041], [1.450037, 1.411646, 15.981788], [4.239109, 1.413068, 7.992481], [4.279159, 1.414139, 15.986301], [1.47624, 4.239176, 47.083903], [1.412891, 4.238932, 7.992041], [1.4509, 4.240162, 15.984177], [4.238891, 4.239068, 7.992481], [4.278266, 4.238129, 15.987601], [0.039885, 0.001581, 2.01653], [5.651492, 5.651653, 9.990326], [0.012002, 5.652009, 17.982191], [2.83488, 2.824332, 2.010959], [2.826508, 2.825653, 9.990326], [2.825321, 2.819874, 17.978018], [1.44028, 1.413192, 4.010771], [1.413109, 1.412932, 11.988611], [1.403117, 1.393482, 20.019759], [4.272212, 1.407533, 4.002443], [4.239109, 1.413068, 11.988171], [4.188541, 1.381066, 19.989612], [1.440122, 4.238793, 4.009649], [1.412891, 4.238932, 11.988611], [1.405045, 4.24928, 20.007832], [4.272275, 4.244203, 4.001701], [4.238891, 4.239068, 11.988171], [4.191613, 4.259385, 19.983288], [0.012831, -0.000267, 6.000303], [0.000508, 0.000347, 13.986457], [2.840851, 2.826212, 6.003361], [2.825492, 2.826347, 13.986457], [2.847968, 2.806938, 21.928105], [5.554183, 5.651203, 0.072881], [0.0, 0.0, 7.992261], [5.539177, 5.653189, 15.980645], [2.826, 2.826, 7.992261], [2.711379, 2.826742, 15.985768], [5.525274, 6.8e-05, 4.032616], [0.0, 0.0, 11.988391], [0.092877, 0.012073, 19.983018], [2.693696, 2.826017, 3.9751], [2.826, 2.826, 11.988391], [2.921823, 2.841967, 19.991039], [2.775544, 5.652611, 2.006996], [2.825328, 5.651693, 9.990326], [2.821145, 0.003656, 17.96738], [5.583547, 2.825352, 1.997753], [0.000672, 2.825693, 9.990326], [5.64875, 2.828809, 17.98264], [2.79542, 5.651806, 6.009932], [2.826672, 0.000307, 13.986457], [5.623336, 2.826071, 6.009326], [5.651328, 2.826307, 13.986457], [0.024308, 2.867147, 22.022659], [1.447946, 1.325278, 23.854129], [1.427085, 1.398858, 31.531364], [1.489569, 1.400269, 39.290469], [4.234023, 1.327889, 23.932006], [4.221596, 1.395533, 31.746481], [4.276635, 1.386674, 39.45489], [4.274428, 1.401021, 47.088428], [1.472453, 4.226747, 23.89108], [1.430404, 4.256467, 31.543761], [1.485927, 4.250928, 39.30032], [4.196963, 4.21405, 23.978624], [4.224915, 4.253142, 31.758879], [4.271767, 4.270478, 39.466184], [4.27418, 4.250534, 47.093209], [0.095567, 5.552402, 25.8437], [0.15455, 0.008105, 33.578402], [0.131886, 0.007363, 41.313909], [2.750059, 2.742872, 25.841462], [2.687504, 2.816943, 33.578402], [2.896598, 2.819214, 41.315604], [1.430445, 1.328566, 27.872893], [1.427085, 1.398858, 35.62544], [1.502118, 1.389325, 43.281796], [4.223078, 1.339429, 27.731649], [4.221596, 1.395533, 35.410322], [4.295552, 1.38652, 43.223085], [1.438562, 4.18842, 27.848107], [1.430404, 4.256467, 35.613043], [1.500613, 4.263811, 43.274422], [4.207869, 4.202532, 27.673216], [4.224915, 4.253142, 35.397925], [4.293664, 4.267865, 43.215621], [5.59404, 5.62617, 21.929432], [5.512971, 5.543984, 29.709952], [5.49745, 5.643895, 37.444963], [0.047882, 5.648582, 45.177368], [2.954084, 2.820155, 29.71647], [2.964496, 2.835057, 37.444963], [2.96696, 2.831028, 45.189073], [0.018822, 0.175756, 23.911997], [0.0, 0.0, 31.645121], [5.532747, 5.650146, 39.387167], [2.816198, 2.96397, 23.938247], [2.826, 2.826, 31.645121], [2.69017, 2.826109, 39.371399], [2.664901, 2.826252, 0.073939], [5.646895, 0.176823, 27.782568], [0.0, 0.0, 35.511683], [5.554082, 5.65025, 43.225036], [2.835363, 2.945976, 27.777473], [2.826, 2.826, 35.511683], [2.641016, 2.825919, 43.271764], [2.81563, 0.121431, 25.842533], [2.811349, 0.001114, 33.578402], [2.716061, 5.652907, 41.311075], [5.635476, 3.103829, 25.808678], [5.611074, 2.827949, 33.578402], [5.369193, 2.822042, 41.312828], [2.884723, 0.05311, 22.057269], [2.84056, 0.06762, 29.720849], [2.840651, 5.650886, 37.444963], [2.722327, 5.650882, 45.188722], [5.680992, 2.994065, 29.715646], [0.040926, 2.824051, 37.444963], [5.393004, 2.823625, 45.160815]]}}, "run_times": ["r²SCAN relaxation of a strained layer in the DFT code, 4 runs (20 atoms): 16 to 63 s each on 16 vCPUs (AMD EPYC, Intel Xeon).", "r²SCAN bands and permittivity of a strained layer in the DFT code, 2 runs (20 atoms): 78 to 151 s each on 16 vCPUs (Intel Xeon).", "r²SCAN, HSE06, dielectric-dependent hybrid and spin–orbit levels of a strained layer in the DFT code, 2 runs (20 atoms): 92 to 281 s each on 16 vCPUs (AMD EPYC, Intel Xeon).", "r²SCAN relaxation of the superlattice (120 atoms): 521 s on 16 vCPUs (Intel Xeon).", "r²SCAN relaxation of the superlattice (120 atoms): 184 s on 16 vCPUs (AMD EPYC)."]}